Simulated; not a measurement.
{"formula": "C6H9Br2IN2", "space_group": "P-1", "property": "effective masses", "method": {"name": "r²SCAN+rVV10 without spin–orbit coupling or phonons, as the bare bands' conductivity masses, averaged over each edge's carriers at 300 K", "program": "The DFT code and BoltzTraP2 26.3.1"}, "notes": ["A carrier's mass is the harmonic mean over directions.", "The distance to the next band is the least at one k-point, among the states within 0.1 eV of the edge.", "Spin–orbit coupling on its heavy atoms can change the masses markedly.", "Values are capped at 50 mₑ. A heavier mass is only rough, and the interpolation's noise can make it far too light.", "Coordinates of k are in the reciprocal axes of the conventional cell.", "The remaining notes are on the crystal's structure and ground state.", "In a crystal of molecules, the gap in r²SCAN+rVV10 was typically 35 to 45% narrower than by G₀W₀ in our tests.", "With spin–orbit coupling a gap in r²SCAN+rVV10 is usually too narrow, so it needn't be nearer the real one than the gap without."], "caution": "Some of these results are doubtful; see the notes after them.", "values": {"electron_mass_mₑ": 8.9, "electron_masses_by_direction_mₑ": {"at 7° from b": 3.4, "at 8° from a": 36, "at 9° from the normal to the ab plane": "over 50"}, "electron_density_of_states_mass_mₑ": 8.8, "effective_density_of_conduction_states_at_300_K_per_cm3": 6.5e+20, "conduction_bottom_at": "near k = (0.09, −0.46, 0.13)", "distance_to_the_next_conduction_band_eV": 0.33, "hole_mass_mₑ": 6.7, "hole_masses_by_direction_mₑ": {"at 7° from b": 3.7, "at 10° from a": 7.3, "at 9° from the normal to the ab plane": 28}, "hole_density_of_states_mass_mₑ": 9.6, "effective_density_of_valence_states_at_300_K_per_cm3": 7.5e+20, "valence_top_at": "zone-boundary point k = (0, 0, 0.5)", "distance_to_the_next_valence_band_eV": 0.0}, "structure": {"cell": {"a": 8.101, "b": 8.362, "c": 9.243, "alpha": 107.75, "beta": 116.44, "gamma": 97.65}, "sites": [["C", "2i", 0.0587, 0.2049, 0.4074], ["C", "2i", 0.0814, 0.7247, 0.5827], ["C", "2i", 0.0892, 0.6789, 0.4267], ["C", "2i", 0.1833, 0.2218, 0.6987], ["C", "2i", 0.1954, 0.1749, 0.5493], ["C", "2i", 0.3473, 0.0972, 0.5387], ["H", "2i", 0.0391, 0.3213, 0.8209], ["H", "2i", 0.064, 0.171, 0.2867], ["H", "2i", 0.187, 0.703, 0.6925], ["H", "2i", 0.2145, 0.5627, 0.2895], ["H", "2i", 0.281, 0.207, 0.8167], ["H", "2i", 0.2856, -0.0168, 0.4128], ["H", "2i", 0.3166, 0.5848, 0.5068], ["H", "2i", 0.4605, 0.193, 0.5469], ["H", "2i", 0.4167, 0.0561, 0.6465], ["N", "2i", 0.0452, 0.2925, 0.708], ["N", "2i", 0.2233, 0.6131, 0.408], ["I", "2i", 0.3014, 0.0617, 0.1002], ["Br", "2i", 0.1492, 0.7129, 0.0242], ["Br", "2i", 0.456, 0.4086, 0.1905]], "relaxed_in": "r²SCAN+rVV10", "starting_structure": "a measured one from the Crystallography Open Database"}, "ground_state": {"method": "r²SCAN+rVV10", "program": "dft", "energy_above_hull_meV_per_atom": 185, "magnetic_order": "none"}, "notes_on_the_results": {"notes": ["Electrons, whose edge lies at a point near k = (0.09, −0.46, 0.13): 3.43 mₑ at 7° from b, 35.8 at 8° from a and 54 at 9° from the normal to the ab plane, with a harmonic mean of 8.87. Their density-of-states mass, with all bands and valleys, is 8.80 mₑ. At the edge's own wavevector, the next band lies 0.37 eV higher. Among the states within 0.1 eV of the edge, that vertical distance falls to about 0.33 eV.", "HSE06 puts the valence top at zone-boundary point k = (0.5, 0, −0.5), so the holes' masses may differ from these.", "With spin–orbit coupling the valence top is at Γ, so the holes' masses may differ from these.", "The remaining notes are on the crystal's structure and ground state.", "Its volume ends 7% smaller than in the measured structure from which it began. The calculation leaves out thermal and zero-point expansion."], "on_the_method": {"known_error": "We have no test on crystals of molecules or on bands as narrow as its electrons' and holes', whose masses depend strongly on the functional, and whose real carriers often hop as small polarons."}}, "run_times": {"this_property": ["r²SCAN+rVV10 single point with band energies, 7 runs (40 atoms, 3×3×3 k-mesh): from 8 s (bands at 2 k-points) to 30 s (bands at 320 k-points) on 16 vCPUs (AMD EPYC), summing to 2.2 min.", "BoltzTraP2, band interpolation and Boltzmann transport (40 atoms, 8 bands, 642 irreducible k-points): 32 s on 4 vCPUs (AMD EPYC).", "Together these used 37 vCPU-minutes."]}}